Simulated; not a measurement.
{"property": "hyperfine couplings of a paramagnetic defect, as ESR and ENDOR would see them", "host": "α-Al₂O₃", "formula": "Al2O3", "defect": "Si on a site of Al next to a vacancy of Al", "symbol": "Si_Al–v_Al", "charge": -1, "spin_S": "1/2", "method": "Every coupling is calculated by DFT, and not measured, in the plane-wave PAW program VASP 6.6.1 (a patched build), with the tensors as in Szász, Hornos, Marsman and Gali (Phys. Rev. B 88, 075202). Each is under its method's name: the screened hybrid HSE06; DD-PBE0, an unscreened hybrid with a share of 1/ε∞ = 0.322 of exact exchange (with ε∞ from r²SCAN in our DFT code); the meta-GGA r²SCAN; or the GGA PBEsol. With less exact exchange a trapped carrier tends to spread further. The cell has 190 sites, on r²SCAN's lattice from our DFT code, with the Γ point alone, a cutoff of 400 eV and the PAW files Al_GW, O and Si_GW. The starting structure and the spin came from an earlier search over sites, shapes and spins, in r²SCAN and HSE06 in our DFT code. HSE06 relaxed it at that spin, aiming at forces under 0.05 eV/Å. Each method was then made self-consistent at that one structure and spin, from HSE06's orbitals. The contact term includes VASP's perturbative term for the core's polarisation at O, which VASP finds with a GGA's potential in every method. It leaves out the frozen core's polarisation at Al and Si. The calculation is scalar-relativistic, with no spin–orbit coupling, and so has no g shift and no orbital term. It has no vibrations either. Nuclear spins, moments and abundances are from EasySpin's table, after Stone (IAEA INDC(NDS)-0658 and 0650).", "lab_check": "For nuclei other than transition-metal guests' own, the method passed its check against 73 measured couplings of 45 centres: HSE06's median error in a coupling's size was 7%, with 65 within 30%. DD-PBE0's was 7%, r²SCAN's 10% and PBEsol's 19%. HSE06's median error in 16 measured quadrupole couplings' sizes was 8%, and 58 of 71 centres had the point group of their source's model. Signs weren't checked, and many of the measured values were read from abstracts or from others' tables. Another 8 measured centres have no finished calculation.", "known_error": "In tests in HSE06 on a few centres, the largest coupling of the atom with the most spin changed by up to 7% in a cell twice as large (5 centres, in SiC, AlN, Si₃N₄ and HfO₂), by up to 3% with a higher cutoff and finer grids (9 centres), and by under 1% when relaxed further (10). In the first two of those tests, weaker couplings changed by up to 11% and 6%. All of those were at the Γ point. For five more centres in smaller cells of InGaZnO₄, In₂O₃ and ZnO, three of them at a mean-value point, the higher cutoff and finer grids changed none by over 4%. In narrower gaps the spin reaches further, and the errors are larger: for Se⁺ in Si, in PBEsol, 512 sites on a mesh changed the nearest Si's coupling by about 20%, and a weaker one by over a factor of two. Each PAW file was tested on a few small radicals or free ions, against all-electron X2C in PySCF in the same functional, with the coupling's operator by our own code. Each isotope below has VASP's error in a for the worst test with s-like spin, and for the worst with pure p or d spin, whose a comes from polarisation alone, where there was such a test. Those errors are percentages of the all-electron HSE06 value, and a positive one lies on the side away from zero. With p or d spin, much of r²SCAN's and PBEsol's difference from HSE06 in a is this error in the core's treatment, so b and the atoms' spins compare the functionals more fairly. The field gradients weren't tested in that way. Quadrupole couplings of B, Zn, Ga, Ge and In may be somewhat off. Searching 61 defects again, with three times the random moves, found a lower state at 7 of their 183 stable charges (4%).", "definitions": "Couplings are for H = S·A·I, with the state's whole spin S, and include the sign of the isotope's magnetic moment. The isotropic part a is the contact term. The axial part b is half of the dipolar principal value of largest size, so an axial tensor has a + 2b along its axis and a − b across it. At g = 2, 28.0 MHz splits a line by 1 mT. Vzz is the electric field gradient's principal value of largest size, and η is |Vxx − Vyy|/|Vzz|. In the methods other than HSE06, b and Vzz are from the principal values whose axes lie nearest to HSE06's. An atom's spin is the net spin, in electrons, of all the space that is nearer to it than to any other atom, so a vacancy's is shared among its neighbours. The parts by angular momentum are those within its PAW sphere, which misses much of a diffuse orbital and can take in some of a neighbour's. Places are in Å from the defect's middle. They and the axes are in the Cartesian frame of the primitive cell below. A small v is a vacancy.", "notes": ["The quadrupole coupling of Al may be somewhat too small, through its PAW file."], "structure_in_HSE06": {"in_words": "One Al lies between the sites, with 6 O at 1.91 to 1.93 Å. One Si lies on a 6-fold site of Al, with 6 O at 1.75 to 1.88 Å. A 6-fold site of Al is empty, 1.92 Å from the Al and 6.28 Å from the Si. A 6-fold site of Al is empty, 1.93 Å from the Al and 2.44 Å from the Si. The two empty sites are 3.85 Å apart. Those two atoms are 4.37 Å apart. A host's atom between the sites, with an empty site beside it, has sometimes just swung aside, with its bonds whole.", "atoms_as_element_x_y_z_spin": ["Al 0.00 0.00 -1.09 0.00", "Si -0.01 0.00 3.27 0.00", "O -1.47 0.00 2.31 0.00", "O 0.74 1.27 2.31 0.00", "O 0.74 -1.27 2.31 0.00", "O -0.87 -1.31 4.29 0.00", "O -0.70 1.41 4.29 0.00", "O 1.57 -0.10 4.29 0.00", "O 0.74 1.47 -2.08 0.01", "O 1.65 0.12 -0.11 0.00", "O -0.92 1.37 -0.12 0.00", "O -1.65 -0.11 -2.06 0.00", "O -0.72 -1.48 -0.12 0.00", "O 0.94 -1.37 -2.06 0.01", "O -0.74 -1.32 -4.46 0.01", "O -0.74 1.32 -4.47 0.02", "O 1.60 -0.03 -4.49 0.80", "Al -0.07 -0.01 -5.57 -0.01"]}, "spin_on_all_atoms_by_element": {"HSE06": {"Al": -0.02, "O": 1.02, "Si": 0.0}, "DD-PBE0": {"Al": -0.02, "O": 1.02, "Si": 0.0}, "r²SCAN": {"Al": -0.02, "O": 1.02, "Si": 0.0}, "PBEsol": {"Al": -0.01, "O": 1.01, "Si": 0.0}}, "isotopes": {"²⁷Al": {"I": "5/2", "γ/2π_MHz/T": 11.103, "Q_barn": 0.1466, "natural_abundance_percent": 100.0, "tests_on_radicals": {"with s-like spin": {"all_electron_a_in_HSE06_MHz": 640, "VASP's_error_percent": {"HSE06": -1, "r²SCAN": -5, "PBEsol": 0}}, "with pure p spin": {"all_electron_a_in_HSE06_MHz": -118, "VASP's_error_percent": {"HSE06": 4, "r²SCAN": 11, "PBEsol": -4}}, "VASP's_error_in_b_in_HSE06_percent": 0}}, "²⁹Si": {"I": "1/2", "γ/2π_MHz/T": -8.465, "natural_abundance_percent": 4.6832, "tests_on_radicals": {"with s-like spin": {"all_electron_a_in_HSE06_MHz": -416, "VASP's_error_percent": {"HSE06": 1, "r²SCAN": -5, "PBEsol": 2}}, "with pure p spin": {"all_electron_a_in_HSE06_MHz": -145, "VASP's_error_percent": {"HSE06": 3, "r²SCAN": -15, "PBEsol": 8}}, "VASP's_error_in_b_in_HSE06_percent": -1}}, "¹⁷O": {"I": "5/2", "γ/2π_MHz/T": -5.774, "Q_barn": -0.0256, "natural_abundance_percent": 0.038, "tests_on_radicals": {"with s-like spin": {"all_electron_a_in_HSE06_MHz": -275, "VASP's_error_percent": {"HSE06": 3, "r²SCAN": 15, "PBEsol": 6}}, "with pure p spin": {"all_electron_a_in_HSE06_MHz": -58.8, "VASP's_error_percent": {"HSE06": 5, "r²SCAN": 69, "PBEsol": 19}}, "VASP's_error_in_b_in_HSE06_percent": 2}}}, "about_the_shells": "No symmetry was imposed on the runs. The approximate point group has those of the crystal's operations that keep the nearby atoms within 0.07 Å (0.2 Å in a flexible network, if its bonds match), and the main spins and their couplings within 15%, in HSE06 or on a mesh if one was run. Spins and tensors are averaged over it, since the supercell and its k-point often have less symmetry than the defect. Where they split like nuclei by more than that, the group found is too low. A shell is the nuclei of one element that lie about as far from the defect's middle and whose principal values match within about 5% of the largest, by symmetry or by chance. Its values are their mean, and its place, neighbours and axis are those of one of them. Only the defect's own atoms, those with the most spin and the most strongly coupled are given, and none that lies nearly as close to the defect's image in the next cell. The values are for one frozen structure, whose spin can be gathered on fewer atoms than ESR finds. A real centre that hops or tunnels between like distortions shows their average, and one on another of the host's sites may differ.", "approximate_point_group": "C1", "shells": [{"nucleus": "²⁷Al", "count": 1, "role": "the defect's own", "place_Å": "0.00 0.00 -1.09", "from_the_nearest_atom_with_the_most_spin_Å": 3.75, "neighbours": "6 O at 1.91 to 1.93 Å", "spin_on_each_atom": {"HSE06": 0.0, "DD-PBE0": 0.0, "r²SCAN": 0.0, "PBEsol": 0.0}, "isotropic_a_MHz": {"HSE06": -0.36, "DD-PBE0": -0.32, "r²SCAN": -0.58, "PBEsol": -0.66}, "axial_b_MHz": {"HSE06": 0.35, "DD-PBE0": 0.37, "r²SCAN": 0.32, "PBEsol": 0.27}, "principal_values_in_HSE06_MHz": [-0.73, -0.7, 0.34], "axis_of_b_in_HSE06": "-0.42 -0.02 0.91", "quadrupole_coupling_eQVzz/h_MHz": {"HSE06": 3.67, "DD-PBE0": 3.7, "r²SCAN": 3.42, "PBEsol": 3.58}, "η_in_HSE06": 0.12}, {"nucleus": "²⁹Si", "count": 1, "role": "the defect's own", "place_Å": "-0.01 0.00 3.27", "from_the_nearest_atom_with_the_most_spin_Å": 7.92, "neighbours": "6 O at 1.75 to 1.88 Å", "spin_on_each_atom": {"HSE06": 0.0, "DD-PBE0": 0.0, "r²SCAN": 0.0, "PBEsol": 0.0}, "isotropic_a_MHz": {"HSE06": 0.2, "DD-PBE0": 0.16, "r²SCAN": 0.31, "PBEsol": 0.39}, "axial_b_MHz": {"HSE06": -0.1, "DD-PBE0": -0.1, "r²SCAN": -0.09, "PBEsol": -0.08}, "principal_values_in_HSE06_MHz": [0.3, 0.28, 0.0], "axis_of_b_in_HSE06": "0.26 -0.02 0.97"}, {"nucleus": "¹⁷O", "count": 1, "role": "the one with the most spin in HSE06", "place_Å": "1.60 -0.03 -4.49", "neighbours": "3 Al at 1.87 to 1.99 Å", "spin_on_each_atom": {"HSE06": 0.805, "DD-PBE0": 0.845, "r²SCAN": 0.704, "PBEsol": 0.558}, "spin_in_its_sphere_in_HSE06": {"s": 0.013, "p": 0.656}, "isotropic_a_MHz": {"HSE06": -53.5, "DD-PBE0": -60.2, "r²SCAN": -92.3, "PBEsol": -25.5}, "core's_part_of_a_in_HSE06_MHz": 104, "axial_b_MHz": {"HSE06": -124, "DD-PBE0": -130, "r²SCAN": -110, "PBEsol": -85.4}, "principal_values_in_HSE06_MHz": [-302, 70.8, 70.7], "axis_of_b_in_HSE06": "-0.50 0.39 0.78", "quadrupole_coupling_eQVzz/h_MHz": {"HSE06": -13.1, "DD-PBE0": -13.9, "r²SCAN": -11.1, "PBEsol": -7.78}, "η_in_HSE06": 0.21}, {"nucleus": "¹⁷O", "count": 1, "place_Å": "3.09 0.11 -6.49", "from_the_nearest_atom_with_the_most_spin_Å": 2.5, "neighbours": "4 Al at 1.86 to 2.01 Å", "spin_on_each_atom": {"HSE06": 0.099, "DD-PBE0": 0.084, "r²SCAN": 0.118, "PBEsol": 0.127}, "spin_in_its_sphere_in_HSE06": {"s": 0.003, "p": 0.089}, "isotropic_a_MHz": {"HSE06": -15.7, "DD-PBE0": -16.7, "r²SCAN": -20.3, "PBEsol": -9.94}, "core's_part_of_a_in_HSE06_MHz": 14.6, "axial_b_MHz": {"HSE06": -17.8, "DD-PBE0": -15.3, "r²SCAN": -20.6, "PBEsol": -20.8}, "principal_values_in_HSE06_MHz": [-51.3, 2.09, 2.02], "axis_of_b_in_HSE06": "-0.61 -0.12 0.79", "quadrupole_coupling_eQVzz/h_MHz": {"HSE06": -1.27, "DD-PBE0": -1.37, "r²SCAN": -1.14, "PBEsol": -1.13}, "η_in_HSE06": 0.75}, {"nucleus": "²⁷Al", "count": 1, "place_Å": "2.42 1.47 -5.24", "from_the_nearest_atom_with_the_most_spin_Å": 1.87, "neighbours": "6 O at 1.83 to 1.97 Å", "spin_on_each_atom": {"HSE06": -0.007, "DD-PBE0": -0.007, "r²SCAN": -0.007, "PBEsol": -0.004}, "spin_in_its_sphere_in_HSE06": {"s": -0.003, "p": -0.005, "d": -0.001}, "isotropic_a_MHz": {"HSE06": -24.1, "DD-PBE0": -24.3, "r²SCAN": -22.5, "PBEsol": -18.6}, "axial_b_MHz": {"HSE06": 1.26, "DD-PBE0": 1.31, "r²SCAN": 1.02, "PBEsol": 0.9}, "principal_values_in_HSE06_MHz": [-25.8, -25.0, -21.6], "axis_of_b_in_HSE06": "0.50 0.74 -0.44", "quadrupole_coupling_eQVzz/h_MHz": {"HSE06": -1.68, "DD-PBE0": -1.76, "r²SCAN": -1.58, "PBEsol": -1.91}, "η_in_HSE06": 0.28}, {"nucleus": "²⁷Al", "count": 1, "place_Å": "2.35 -1.39 -3.41", "from_the_nearest_atom_with_the_most_spin_Å": 1.89, "neighbours": "6 O at 1.86 to 1.94 Å", "spin_on_each_atom": {"HSE06": -0.005, "DD-PBE0": -0.005, "r²SCAN": -0.006, "PBEsol": -0.003}, "spin_in_its_sphere_in_HSE06": {"s": -0.002, "p": -0.004, "d": -0.001}, "isotropic_a_MHz": {"HSE06": -19.5, "DD-PBE0": -20.1, "r²SCAN": -18.8, "PBEsol": -15.3}, "axial_b_MHz": {"HSE06": 1.11, "DD-PBE0": 1.14, "r²SCAN": 0.87, "PBEsol": 0.74}, "principal_values_in_HSE06_MHz": [-20.8, -20.5, -17.3], "axis_of_b_in_HSE06": "-0.37 0.72 -0.59", "quadrupole_coupling_eQVzz/h_MHz": {"HSE06": -3.71, "DD-PBE0": -3.84, "r²SCAN": -3.28, "PBEsol": -2.92}, "η_in_HSE06": 0.64}, {"nucleus": "¹⁷O", "count": 1, "place_Å": "-0.74 1.32 -4.47", "from_the_nearest_atom_with_the_most_spin_Å": 2.7, "neighbours": "3 Al at 1.77 to 1.84 Å", "spin_on_each_atom": {"HSE06": 0.024, "DD-PBE0": 0.02, "r²SCAN": 0.036, "PBEsol": 0.056}, "spin_in_its_sphere_in_HSE06": {"s": 0.001, "p": 0.022}, "isotropic_a_MHz": {"HSE06": -4.54, "DD-PBE0": -4.78, "r²SCAN": -6.02, "PBEsol": -3.36}, "core's_part_of_a_in_HSE06_MHz": 3.56, "axial_b_MHz": {"HSE06": -4.68, "DD-PBE0": -3.99, "r²SCAN": -6.48, "PBEsol": -7.14}, "principal_values_in_HSE06_MHz": [-13.9, 0.16, 0.13], "axis_of_b_in_HSE06": "0.81 -0.57 0.13", "quadrupole_coupling_eQVzz/h_MHz": {"HSE06": 3.98, "DD-PBE0": 3.97, "r²SCAN": 3.81, "PBEsol": 3.37}, "η_in_HSE06": 0.17}, {"nucleus": "²⁷Al", "count": 1, "place_Å": "-0.07 -0.01 -5.57", "from_the_nearest_atom_with_the_most_spin_Å": 1.99, "neighbours": "6 O at 1.84 to 1.99 Å", "spin_on_each_atom": {"HSE06": -0.006, "DD-PBE0": -0.006, "r²SCAN": -0.006, "PBEsol": -0.004}, "spin_in_its_sphere_in_HSE06": {"s": -0.001, "p": -0.003, "d": -0.002}, "isotropic_a_MHz": {"HSE06": -12.3, "DD-PBE0": -12.3, "r²SCAN": -12.3, "PBEsol": -12.5}, "axial_b_MHz": {"HSE06": 0.98, "DD-PBE0": 1.05, "r²SCAN": 0.7, "PBEsol": 0.47}, "principal_values_in_HSE06_MHz": [-13.3, -13.2, -10.3], "axis_of_b_in_HSE06": "0.85 -0.01 0.52", "quadrupole_coupling_eQVzz/h_MHz": {"HSE06": 4.7, "DD-PBE0": 4.92, "r²SCAN": 4.03, "PBEsol": 3.37}, "η_in_HSE06": 0.56}], "agreement_between_methods": {"about": "Each is against HSE06. The overlap is 1 − Σ|s − s′|/Σ(|s| + |s′|) over all atoms, and is 1 where their spins are the same. The counts and the mean are over the shells above that have a principal value of 5 MHz or more in HSE06, and the mean is of the changes' sizes, in the principal value whose axis lies nearest to that of HSE06's largest.", "DD-PBE0": {"overlap_of_the_atoms'_spins": 0.96, "shells_with_the_same_sign_of_a": "6 of 6", "same_strongest_shell": true, "mean_change_in_the_largest_principal_value_percent": 4}, "r²SCAN": {"overlap_of_the_atoms'_spins": 0.9, "shells_with_the_same_sign_of_a": "6 of 6", "same_strongest_shell": true, "mean_change_in_the_largest_principal_value_percent": 12}, "PBEsol": {"overlap_of_the_atoms'_spins": 0.76, "shells_with_the_same_sign_of_a": "6 of 6", "same_strongest_shell": true, "mean_change_in_the_largest_principal_value_percent": 19}}, "host_crystal": {"space_group": "R-3c", "primitive_cell_Å": ["-4.7596 0.0000 0.0000", "2.3798 -4.1219 0.0000", "-2.3798 1.3740 4.3321"], "supercell_matrix": [[-2, -3, -1], [0, 2, -1], [3, 0, -1]], "nearest_image_Å": 12.7}, "run_times": ["a rough start in PBEsol or PBEsol+U, an HSE06 relaxation, and the couplings in HSE06 and then in the three other methods, in VASP (189 atoms): 3,082 s on 16 vCPUs (AMD EPYC)."]}